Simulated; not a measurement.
{"formula": "Mg2TaMoO6", "space_group": "R3", "property": "band gap", "method": {"name": "HSE06, without phonons or spin–orbit coupling", "program": "our DFT code", "known_error": "In our one test on a magnet of a 4d or 5d metal HSE06's gap was about 2 eV wider than the measured one, and in 44 magnetic insulators of 3d metals it missed by 0.7 eV on average."}, "notes": ["Whether the gap is direct is judged in the zone of the magnetic cell, which is twice as large as the crystal's primitive cell and folds its bands.", "Excitations within a partly filled d shell can absorb light far below this gap.", "Spin–orbit coupling, which is left out, may change this gap.", "An atomic sphere holds only a third to three quarters of a 4d or 5d ion's spin.", "The remaining notes are on the crystal's structure and ground state.", "In r²SCAN+U, our DFT code puts Mo₂O₃, of which our lists have no measured sample, 0.2 eV per Mo below a mixture of Mo and MoO₂, with the metal at its fitted energy. VASP, whose U acts on other orbitals, puts it 0.1 eV above. So the energy of a reaction in which trivalent Mo changes its valence is unsure by a few tenths of an eV per Mo, which can bear on the energy above the hull.", "The gap in r²SCAN+U may be too narrow, but a U on Mo or W can also open a gap in a crystal that is really a metal.", "r²SCAN+U can choose the wrong magnetic order, or give one to a crystal that really has none."], "caution": "Some of these results are doubtful; see the notes after them.", "values": {"band_gap_eV": 3.11, "gap_type": "indirect", "least_direct_gap_eV": 3.15, "band_gap_with_spin_orbit_eV": null, "sizes_of_the_largest_moments_within_atomic_spheres_μB": {"Mo": 1.71}}, "structure": {"cell": {"a": 5.223, "c": 14.1}, "sites": [["Mg", "3a", 0, 0, 0], ["Mg", "3a", 0, 0, 0.4965], ["Ta", "3a", 0, 0, 0.2049], ["Mo", "3a", 0, 0, 0.7043], ["O", "9b", 0.0284, 0.3404, 0.2725], ["O", "9b", 0.0405, 0.6694, 0.7772]], "relaxed_in": "r²SCAN+U (U = 2.7 eV on Mo)", "starting_structure": "a calculated one from the Alexandria database"}, "ground_state": {"method": "r²SCAN+U", "program": "our DFT code", "energy_above_hull_meV_per_atom": 25, "band_gap_eV": 3.16, "band_gap_with_spin_orbit_eV": 3.06, "magnetic_order": "antiferromagnetic"}, "notes_on_the_results": {"notes": ["HSE06 can hold up moments and open a false gap in a compound of a 4d or 5d metal that is really a metal, as many ruthenates and molybdates are.", "HSE06 with spin–orbit coupling isn't set up here for magnets. The change that the coupling makes in r²SCAN+U would leave a gap of 3.00 eV, but what it does to this partly filled shell there needn't hold in HSE06."]}, "run_times": {"this_property": ["Our DFT code, HSE06 single point with band energies (20 atoms, 32 k-points, bands at 3 k-points, spin-polarised): 95 s on 16 vCPUs (Intel Xeon).", "Our DFT code, PBEsol+U single point (20 atoms, 16 k-points, spin-polarised): 7 s on 4 vCPUs (AMD EPYC).", "Our DFT code, HSE06 single point (20 atoms, 32 k-points, spin-polarised): 82 s on 16 vCPUs (AMD EPYC).", "Together these used 48 vCPU-minutes."]}}